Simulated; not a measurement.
{"formula": "CaCuP2O7", "space_group": "P2_1/c", "property": "relaxed structure and ground state", "method": {"name": "BLYP", "program": "dft", "in_general": "The crystal is relaxed with density functional theory in a plane-wave PAW code, using BLYP, a GGA functional, with spin. DFT starts from a learned potential's guess (PET-MAD or PET-OMat) where that lies near the starting structure, and from the starting structure too where the guess goes far. A few collinear magnetic orders are tried wherever a moment survives, and the relaxation keeps the starting symmetry unless such an order lowers it. All this is at 0 K, for perfectly ordered crystals, without zero-point energy, spin–orbit coupling, a Hubbard U or long-range dispersion forces."}, "values": {"volume_Å3_per_atom": 12.78, "density_g_per_cm3": 3.28, "formation_energy_eV_per_atom": -2.21, "band_gap_eV": 0.87, "least_direct_gap_eV": 0.87, "magnetic_order": "antiferromagnetic", "net_spin_moment_μB_per_formula_unit": 0.0, "largest_atomic_spin_moment_μB": 0.64}, "structure": {"cell": {"a": 5.359, "b": 8.231, "c": 13.623, "beta": 110.61}, "sites": [["Ca", "4e", 0.0207, 0.1881, 0.2319], ["Cu", "4e", 0.3185, 0.6407, 0.6094], ["P", "4e", 0.3225, 0.2049, 0.0171], ["P", "4e", 0.417, 0.0263, 0.6692], ["O", "4e", 0.1134, 0.1991, 0.9077], ["O", "4e", 0.1885, 0.0399, 0.7117], ["O", "4e", 0.2469, 0.1024, 0.0986], ["O", "4e", 0.3173, 0.1056, 0.5537], ["O", "4e", 0.3278, 0.6189, 0.7629], ["O", "4e", 0.3861, 0.6682, 0.4741], ["O", "4e", 0.5018, 0.6486, 0.1577]], "relaxed_in": "BLYP", "starting_structure": "a measured one from the Crystallography Open Database", "before_relaxation": {"space_group": "P2_1/c", "cell": {"a": 5.21, "b": 8.057, "c": 13.285, "beta": 111.73}, "sites": [["Ca", "4e", 0.0114, 0.1772, 0.2236], ["Cu", "4e", 0.3122, 0.6406, 0.6102], ["P", "4e", 0.3276, 0.202, 0.016], ["P", "4e", 0.4125, 0.028, 0.6648], ["O", "4e", 0.1157, 0.1867, 0.9033], ["O", "4e", 0.1818, 0.045, 0.7071], ["O", "4e", 0.2519, 0.1021, 0.0995], ["O", "4e", 0.3106, 0.1067, 0.5465], ["O", "4e", 0.3269, 0.6207, 0.7653], ["O", "4e", 0.3735, 0.6662, 0.4715], ["O", "4e", 0.4934, 0.6492, 0.1542]]}}, "measured": ["Measured at an unlisted temperature: a = 5.210 Å, b = 8.057 Å, c = 13.285 Å and β = 111.73° (Riou and Goreaud, Acta Crystallographica C, 1990; COD 1001428). The relaxed volume is 8.6% larger. In the measured cell, the relaxed fractional coordinates put every atom within 0.14 Å of its measured place."], "notes_on_the_results": {"notes": ["Relaxed CaCuP₂O₇: space group P2_1/c, 44 atoms in the primitive cell, 12.78 Å³ per atom, 3.28 g/cm³", "Neighbours: Ca has 8 O at 2.45 to 2.96 Å. Cu has 5 O at 1.99 to 2.29 Å [distorted CuO₅ square pyramid]. P1 and P2 have 4 O at 1.52 to 1.64 Å. O1 has 1 P at 1.52 Å, 1 Cu at 2.29 Å and 1 Ca at 2.45 Å. O2 has 1 P at 1.53 Å and 2 Ca at 2.45 and 2.46 Å. O3 and O6 have 1 P at 1.55 to 1.56 Å, 1 Cu at 2.01 to 2.03 Å (P–O–Cu 117 to 120°) and 1 Ca at 2.61 to 2.89 Å. O4 has 2 P at 1.61 and 1.64 Å (130° apart). O5 has 1 P at 1.55 Å, 1 Cu at 2.08 Å (P–O–Cu 110°) and 2 Ca at 2.47 and 2.96 Å. O7 has 1 P at 1.53 Å, 1 Cu at 1.99 Å (P–O–Cu 136°) and 1 Ca at 2.49 Å. The shortest Ca–Cu distance is 3.57 Å.", "Formation energy: −2.210 eV per atom, from fcc Ca (space group Fm-3m), fcc Cu (space group Fm-3m), black P (space group Cmce; measured enthalpies usually start from red P or else from white P, which lies higher) and O₂ molecules.", "Magnetism: antiferromagnetic, with no net moment. Spins are parallel out to 5.36 Å, and opposed in all of the Cu–Cu pairs at 5.49 Å and in none at 6.95 Å. The spins form (001) layers 2.8 to 3.6 Å apart, two up and two down. The moments within atomic spheres, whose radii are about 0.4 of each atom's shortest bond and so grow with it, are Cu ±0.64, O3 ±0.06, O5 ±0.04, O6 ±0.07, O7 ±0.06 μB.", "This is the lowest state found from 14 collinear starts. On the structure relaxed from parallel spins, rougher runs with fewer k-points give the states these energies in meV per Cu, by the share of Cu–Cu pairs that are opposed: this order (none at 4.33 Å, none at 4.70 Å and all at 5.49 Å), −1.6; all at 4.33 Å, none at 4.70 Å and all at 5.49 Å, −1.2; none at 4.33 Å, none at 4.70 Å and half at 5.49 Å, −0.7; all at 4.33 Å, all at 4.70 Å and all at 5.49 Å, −0.4; parallel, 0. With the full k-points, and relaxed only where that promised a gain, this state lies 1.6 meV per Cu below parallel spins. Relaxing this order promised next to no gain, so its structure is the one to which the parallel start relaxed. The list leaves out further states, from −0.4 up.", "Band gap (BLYP): 0.87 eV, direct, at the zone-boundary point k = (0.5, 0.5, −0.5). Here k is in the reciprocal axes of the conventional cell."]}, "run_times": {"this_calculation": ["The learned potential PET-MAD, first guess at the structure, which DFT may not use (44 atoms): 16 s on 4 vCPUs (Intel Xeon).", "BLYP single point, 21 runs (spin-polarised): from 9 s (44 atoms, 30 k-points, light settings) to 1.9 min (44 atoms, 72 k-points) on 16 vCPUs, summing to 9.6 min.", "BLYP single point (44 atoms, 24 k-points, light settings): 32 s on 4 vCPUs (Intel Xeon).", "BLYP relaxation (44 atoms, 36 k-points, spin-polarised, 8 steps): 71 s on 16 vCPUs (Intel Xeon).", "BLYP single point with band energies, 2 runs (44 atoms, 72 k-points, spin-polarised): 73 s (bands at 24 k-points) and 88 s (bands at 155 k-points) on 16 vCPUs.", "Together these used 3.6 vCPU-hours."]}}